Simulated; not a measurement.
{"formula": "Ca3Cu2Si4O14", "space_group": "C2/c", "property": "magnetic ground state among collinear orders", "method": {"name": "r²SCAN", "program": "dft", "known_error": "On insulators without a U in our tests, it told rightly whether a magnet has a net moment or is an antiferromagnet in 124 of 135, missed measured ordered moments by 0.4 μB on average, and gave an order to 9 of 22 that really have none. Its competing phases and elements may have used any of our builds. Put on one zero, their energies agreed within 0.13 meV per atom in nine of ten, but about one magnetic run in fifty ended in another state."}, "notes": ["The moments are spins alone, and a site's is that within a sphere whose radius is about 0.4 of its atom's shortest bond.", "A label such as O2 counts that element's sites, in the structure's order."], "caution": "Some of these results are doubtful; see the notes after them.", "structure": {"cell": {"a": 16.977, "b": 7.462, "c": 10.02, "beta": 121.68}, "sites": [["Ca", "4e", 0, 0.3404, 0.25], ["Ca", "8f", 0.1952, 0.0278, 0.452], ["Cu", "4a", 0, 0, 0], ["Cu", "4e", 0, 0.7876, 0.25], ["Si", "8f", 0.1228, 0.3205, 0.6467], ["Si", "8f", 0.1807, 0.3005, 0.1641], ["O", "8f", 0.0511, 0.3959, 0.6924], ["O", "8f", 0.0588, 0.0392, 0.7099], ["O", "8f", 0.0777, 0.1954, 0.4911], ["O", "8f", 0.1167, 0.1609, 0.0314], ["O", "8f", 0.164, 0.5086, 0.096], ["O", "8f", 0.1831, 0.2981, 0.3263], ["O", "8f", 0.2137, 0.2362, 0.8053]], "relaxed_in": "r²SCAN", "starting_structure": "a calculated one from the Materials Project"}, "values": {"magnetic_order": "ferrimagnetic", "kind_of_order_is_decided_in_this_method": true, "net_moment_μB_per_formula_unit": 0.0, "site_moments_μB": {"O2": -0.03, "O3": 0.06, "O4": -0.04}, "list_of_orders": [{"order": "weak moments", "energy_meV_per_magnetic_atom": 0}, {"order": "no moments", "energy_meV_per_magnetic_atom": 8.5}]}, "ground_state": {"method": "r²SCAN", "program": "dft", "energy_above_hull_meV_per_atom": 49}, "notes_on_the_results": {"notes": ["By their coarse meshes of k-points, the list's energies can be several meV off.", "In a separate calculation of its elastic constants at 0 K, a strain lowered the structure's energy, so it came out mechanically unstable. These values are for it undistorted.", "Spins are opposed in all of the O3–O4 pairs at 2.72 Å and in all at 3.20 Å.", "This is the lowest state found from two collinear starts. The list's distances and energies, per magnetic atom, are from rougher runs with fewer k-points, on the structure relaxed from parallel spins. With the two compared states relaxed and with the full k-points, the best other state whose large spins aren't parallel, which has no moments, lies 1.3 meV per magnetic atom higher. The atoms that count as magnetic here are 2/7 of the O.", "Where a spin is spread over several atoms, as here, the gap in r²SCAN was typically about half of HSE06's in our tests."]}}